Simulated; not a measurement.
{"material": "PdAs₂ on InAlP₂(001)", "family": "metallic compounds on III–V and II–VI semiconductors", "design": {"semiconductor": "InAlP2", "face": "(001)", "contact": "PdAs2"}, "name": "PdAs₂ on InAlP₂(001)", "semiconductor": "InAlP2", "semiconductor_face": "(001)", "contact": "PdAs2", "contact_structure": "relaxed from COD 9012346", "contact_space_group": "Pa-3", "spin": "none, so any magnetic order is left out", "terminating_element": null, "segregated_element": null, "method": "Periodic cells of alternating semiconductor and contact, each with two interfaces and its own orientation of the contact, which takes the strain. The learned potential PET-MAD chose each cell's endings and arrangement. Our DFT code then relaxed all but the semiconductor's middle in r²SCAN (PAW, 480 eV). A barrier joins r²SCAN's Fermi level to the bulk's HSE06 band edges through the electrostatic potential in that middle, with spin–orbit coupling in the valence edge. It and the interface energy are means of the cell's two interfaces. The interface energy is against the bulk semiconductor and the strained contact, whose strain energy is the learned potential's, at the chemical potentials given, which are in the middle of any range that is left free, and against the pure element for any added atoms. That with no reservoir has each cell at the potentials that favour it least, of those that the two crystals allow with the difference between the two mixed elements held as given. A relaxation has settled once its forces are under 0.12 eV/Å and the next step promises under 0.03 eV, or once they are under 0.35 eV/Å and two steps have gained under 0.03 eV.", "check_against_measurements": {"summary": "This method failed its comparison with measurements on such contacts. Against 47 published barriers of cleanly laid contacts on III–V crystals, nearly all pure metals and two on an antimony-covered face, it was 0.30 eV off (root mean square), and 0.19 eV too low on average. The difference between two contacts on one crystal was 0.22 eV off, which is worse than the 0.17 eV of predicting none, though the difference between two semiconductors under one metal did beat that. These compounds, the ordered alloys and interface energies are unchecked. So these values are this method's, and aren't known to be a real contact's.", "properties": {}}, "notes": ["arsenic's chemical potential is against its layers as r²SCAN relaxed them, which lie much further apart than in grey arsenic", "every interface is clean and at 0 K; the search lets the outer 3 to 4 Å of each crystal mix, which for a reactive metal can take up most or all of the contact, as that may be only 11 Å thick", "the search is short and can miss the lowest arrangement, and the barriers have no image lowering or band bending", "the k-mesh is shifted to leave out the zone's centre, so states at a band's very edge aren't sampled; a negative barrier means that the Fermi level lies in the band, and its size is rough", "VASP supplied the band edges' small steps from the k-mesh to the true extrema, and the spin–orbit shift", "the two mixed elements' chemical potentials differ as the energies of formation of InP and AlP do, or as nearly as the contact allows", "InAlP₂ is an ordered crystal, which stands for the alloy with equal parts"], "caution": "Some of these results are doubtful; see the notes after them.", "electron_barrier_eV": 1.33, "hole_barrier_eV": 0.9, "hse06_band_gap_eV": 2.23, "interface_energy_J_per_m2": 0.88, "interface_energy_with_no_reservoir_J_per_m2": 1.1, "values_are": "means over the cells", "cells_without_a_result": 0, "barrier_standard_error_eV": 0.08, "barrier_standard_error_is": "from the 0.14 eV by which such a contact's cells usually scatter", "chemical_potentials_against_the_elements_eV": {"In": -0.36, "Al": -1.1, "P": -0.36, "Pd": -0.52, "As": -0.26}, "cells": [{"contact_face": "(100)", "contact_strains_percent": [5.2, 5.2], "area_angstrom2": 80.5, "formula": "Al20As40In25P40Pd20", "electron_barrier_eV": 1.25, "hole_barrier_eV": 0.98, "interface_energy_J_per_m2": 0.74, "k_mesh": [4, 4, 1], "largest_force_eV_per_angstrom": 0.069, "relaxation_settled": true, "thickest_mixed_layer_angstrom": 0.0, "contact_atoms": 60, "contact_atoms_over_3.6_angstrom_from_the_semiconductors": 40, "structure_from_the_learned_potential": {"lattice_angstrom": [[4.012, 8.024, 0.0], [-8.024, 4.012, 0.0], [3.634, -1.407, 39.752]], "species": ["As", "As", "As", "As", "As", "As", "As", "As", "Pd", "Pd", "Pd", "Pd", "As", "As", "As", "As", "In", "In", "In", "In", "In", "P", "P", "P", "P", "P", "Al", "Al", "Al", "Al", "Al", "P", "P", "P", "P", "P", "In", "In", "In", "In", "In", "P", "P", "P", "P", "P", "Al", "Al", "Al", "Al", "Al", "P", "P", "P", "P", "P", "In", "In", "In", "In", "In", "P", "P", "P", "P", "P", "Al", "Al", "Al", "Al", "Al", "P", "P", "P", "P", "P", "In", "In", "In", "In", "In", "P", "P", "P", "P", "P", "Al", "Al", "Al", "Al", "Al", "P", "P", "P", "P", "P", "In", "In", "In", "In", "In", "As", "As", "As", "As", "Pd", "Pd", "Pd", "Pd", "As", "As", "As", "As", "As", "As", "As", "As", "Pd", "Pd", "Pd", "Pd", "As", "As", "As", "As", "As", "As", "As", "As", "Pd", "Pd", "Pd", "Pd", "As", "As", "As", "As", "As", "As", "As", "As", "Pd", "Pd", "Pd", "Pd"], "cartesian_positions_angstrom": [[2.374, 7.745, -14.929], [-1.101, 3.24, -14.88], [-3.074, 9.331, -14.789], [-3.676, 5.786, -14.74], [1.879, 4.368, -13.151], [-0.668, 6.878, -13.05], [-4.131, 2.364, -12.993], [-6.664, 4.799, -12.934], [1.354, 8.353, -12.685], [-0.629, 4.373, -12.669], [-2.644, 10.305, -12.445], [-4.691, 6.296, -12.423], [-0.794, 1.9, -12.254], [2.82, 6.395, -12.088], [-3.01, 4.366, -11.833], [-2.634, 7.764, -11.79], [-5.93, 6.653, -9.969], [-2.086, 10.045, -9.907], [-1.998, 2.4, -9.89], [-2.089, 6.103, -9.723], [2.062, 5.529, -9.741], [0.069, 2.048, -8.378], [-0.022, 10.021, -8.385], [0.018, 6.016, -8.308], [-4.11, 6.008, -8.218], [-3.98, 10.015, -8.204], [-0.0, 0.049, -7.032], [0.026, 8.036, -7.025], [-0.006, 3.992, -6.993], [-4.047, 3.99, -6.998], [-3.982, 8.004, -6.924], [-6.038, 4.009, -5.694], [1.999, 4.02, -5.682], [2.018, 8.036, -5.716], [-2.023, 4.0, -5.709], [-1.955, 8.018, -5.683], [-2.006, 10.03, -4.14], [-6.018, 6.018, -4.14], [2.006, 6.018, -4.14], [-2.006, 2.006, -4.14], [-2.006, 6.018, -4.14], [0.0, 10.03, -2.588], [-4.012, 6.018, -2.588], [-4.012, 10.03, -2.588], [0.0, 2.006, -2.588], [0.0, 6.018, -2.588], [-4.012, 4.012, -1.294], [-4.012, 8.024, -1.294], [0.0, 0.0, -1.294], [0.0, 4.012, -1.294], [0.0, 8.024, -1.294], [-6.018, 4.012, 0.0], [2.006, 4.012, 0.0], [2.006, 8.024, 0.0], [-2.006, 4.012, 0.0], [-2.006, 8.024, 0.0], [-2.006, 10.03, 1.552], [-6.018, 6.018, 1.552], [2.006, 6.018, 1.552], [-2.006, 2.006, 1.552], [-2.006, 6.018, 1.552], [0.0, 10.03, 3.104], [-4.012, 6.018, 3.104], [-4.012, 10.03, 3.104], [0.0, 2.006, 3.104], [0.0, 6.018, 3.104], [-4.012, 4.012, 4.398], [-4.012, 8.024, 4.398], [0.0, 0.0, 4.398], [0.0, 4.012, 4.398], [0.0, 8.024, 4.398], [-6.017, 4.002, 5.688], [2.008, 4.014, 5.702], [2.004, 8.006, 5.687], [-2.004, 4.006, 5.687], [-2.007, 8.018, 5.695], [-2.017, 1.993, 7.229], [-2.028, 10.025, 7.253], [-2.003, 6.008, 7.248], [-6.002, 6.008, 7.243], [2.007, 6.02, 7.271], [-0.003, 1.944, 8.76], [-4.02, 2.037, 8.785], [-0.01, 6.018, 8.814], [-4.012, 10.004, 8.844], [-4.001, 6.007, 8.815], [0.001, 3.945, 10.036], [-0.018, 8.068, 10.075], [-3.987, 12.019, 10.134], [-4.02, 4.015, 10.134], [-4.028, 7.989, 10.149], [1.986, 7.964, 11.36], [-6.068, 7.878, 11.369], [-1.977, 4.021, 11.359], [-1.999, 8.065, 11.43], [-5.999, 4.014, 11.493], [1.521, 5.907, 12.84], [-1.941, 1.973, 12.875], [-1.324, 6.016, 12.844], [-6.087, 5.995, 13.175], [-2.163, 10.015, 13.093], [-0.379, 0.814, 14.83], [-4.977, 9.258, 14.926], [-2.864, 3.16, 15.161], [-2.5, 6.616, 15.124], [-2.976, 10.736, 15.488], [-4.989, 6.744, 15.526], [1.1, 8.745, 15.643], [-0.948, 4.726, 15.713], [-1.435, 8.675, 16.035], [-4.957, 4.198, 16.052], [0.535, 2.713, 16.131], [1.12, 6.242, 16.153], [-3.911, 11.296, 17.816], [-4.516, 7.765, 17.855], [-2.474, 1.789, 17.893], [-1.951, 5.327, 17.937], [2.05, 5.816, 18.48], [-4.007, 3.833, 18.461], [0.052, 1.803, 18.465], [-1.971, 7.853, 18.464], [-0.001, 4.35, 19.109], [-2.037, 10.377, 19.09], [-5.464, 5.886, 19.111], [0.56, 7.882, 19.081], [-0.436, 0.88, 20.772], [-2.456, 6.9, 20.765], [-3.028, 3.361, 20.756], [-5.034, 9.376, 20.791], [-2.978, 10.852, 21.401], [-0.967, 4.827, 21.399], [1.048, 8.844, 21.38], [-4.986, 6.838, 21.421], [0.499, 2.764, 22.055], [-1.476, 8.789, 21.995], [-4.92, 4.294, 22.034], [1.09, 6.302, 22.043], [-3.96, 11.34, 23.697], [-1.909, 5.288, 23.713], [-2.5, 1.764, 23.701], [-4.512, 7.803, 23.708], [2.016, 5.859, 24.362], [-3.951, 3.814, 24.336], [0.002, 1.842, 24.374], [-1.978, 7.823, 24.283]]}, "structure_relaxed_in_r2scan": {"lattice_angstrom": [[4.012, 8.024, 0.0], [-8.024, 4.012, 0.0], [3.602, -1.322, 39.741]], "species": ["As", "As", "As", "As", "As", "As", "As", "As", "Pd", "Pd", "Pd", "Pd", "As", "As", "As", "As", "In", "In", "In", "In", "In", "P", "P", "P", "P", "P", "Al", "Al", "Al", "Al", "Al", "P", "P", "P", "P", "P", "In", "In", "In", "In", "In", "P", "P", "P", "P", "P", "Al", "Al", "Al", "Al", "Al", "P", "P", "P", "P", "P", "In", "In", "In", "In", "In", "P", "P", "P", "P", "P", "Al", "Al", "Al", "Al", "Al", "P", "P", "P", "P", "P", "In", "In", "In", "In", "In", "P", "P", "P", "P", "P", "Al", "Al", "Al", "Al", "Al", "P", "P", "P", "P", "P", "In", "In", "In", "In", "In", "As", "As", "As", "As", "Pd", "Pd", "Pd", "Pd", "As", "As", "As", "As", "As", "As", "As", "As", "Pd", "Pd", "Pd", "Pd", "As", "As", "As", "As", "As", "As", "As", "As", "Pd", "Pd", "Pd", "Pd", "As", "As", "As", "As", "As", "As", "As", "As", "Pd", "Pd", "Pd", "Pd"], "cartesian_positions_angstrom": [[2.394, 7.664, -14.91], [-1.093, 3.194, -14.89], [-3.053, 9.266, -14.788], [-3.672, 5.73, -14.755], [1.896, 4.328, -13.15], [-0.713, 6.858, -13.043], [-4.13, 2.377, -12.995], [-6.669, 4.785, -12.918], [1.346, 8.31, -12.698], [-0.626, 4.344, -12.684], [-2.64, 10.293, -12.464], [-4.695, 6.269, -12.436], [-0.807, 1.874, -12.254], [2.832, 6.364, -12.085], [-3.014, 4.363, -11.822], [-2.638, 7.755, -11.764], [-5.925, 6.63, -10.003], [-2.095, 10.088, -9.909], [-2.001, 2.33, -9.877], [-2.098, 6.12, -9.705], [2.053, 5.511, -9.714], [0.072, 2.045, -8.389], [-0.03, 10.032, -8.383], [0.004, 6.027, -8.303], [-4.113, 6.03, -8.211], [-3.986, 10.033, -8.197], [0.004, 0.055, -7.02], [0.023, 8.04, -7.015], [-0.009, 3.996, -7.002], [-4.045, 4.0, -6.993], [-3.985, 8.023, -6.92], [-6.033, 4.014, -5.69], [1.993, 4.021, -5.684], [2.016, 8.039, -5.712], [-2.022, 4.002, -5.711], [-1.961, 8.025, -5.681], [-2.006, 10.03, -4.14], [-6.018, 6.018, -4.14], [2.006, 6.018, -4.14], [-2.006, 2.006, -4.14], [-2.006, 6.018, -4.14], [0.0, 10.03, -2.588], [-4.012, 6.018, -2.588], [-4.012, 10.03, -2.588], [0.0, 2.006, -2.588], [0.0, 6.018, -2.588], [-4.012, 4.012, -1.294], [-4.012, 8.024, -1.294], [0.0, 0.0, -1.294], [0.0, 4.012, -1.294], [0.0, 8.024, -1.294], [-6.018, 4.012, 0.0], [2.006, 4.012, 0.0], [2.006, 8.024, 0.0], [-2.006, 4.012, 0.0], [-2.006, 8.024, 0.0], [-2.006, 10.03, 1.552], [-6.018, 6.018, 1.552], [2.006, 6.018, 1.552], [-2.006, 2.006, 1.552], [-2.006, 6.018, 1.552], [0.0, 10.03, 3.104], [-4.012, 6.018, 3.104], [-4.012, 10.03, 3.104], [0.0, 2.006, 3.104], [0.0, 6.018, 3.104], [-4.012, 4.012, 4.398], [-4.012, 8.024, 4.398], [0.0, 0.0, 4.398], [0.0, 4.012, 4.398], [0.0, 8.024, 4.398], [-6.016, 4.005, 5.693], [2.009, 4.017, 5.707], [2.004, 8.003, 5.692], [-2.004, 4.006, 5.69], [-2.007, 8.02, 5.698], [-2.014, 1.99, 7.225], [-2.021, 10.026, 7.252], [-1.994, 6.007, 7.246], [-5.998, 6.011, 7.246], [2.01, 6.018, 7.28], [-0.004, 1.952, 8.757], [-4.014, 2.031, 8.787], [-0.009, 6.019, 8.823], [-4.001, 10.002, 8.843], [-3.991, 6.0, 8.81], [-0.007, 3.945, 10.038], [-0.018, 8.07, 10.087], [-3.985, 12.027, 10.116], [-4.008, 4.008, 10.126], [-4.011, 7.981, 10.139], [1.998, 7.984, 11.36], [-6.056, 7.877, 11.339], [-1.978, 4.019, 11.383], [-1.992, 8.051, 11.465], [-5.995, 4.029, 11.475], [1.526, 5.904, 12.782], [-1.881, 1.974, 12.885], [-1.298, 6.0, 12.876], [-5.99, 6.008, 13.142], [-2.233, 10.05, 13.051], [-0.379, 0.78, 14.836], [-5.005, 9.236, 14.898], [-2.866, 3.106, 15.209], [-2.533, 6.588, 15.162], [-2.977, 10.706, 15.491], [-5.016, 6.715, 15.536], [1.073, 8.697, 15.692], [-0.952, 4.712, 15.744], [-1.476, 8.66, 16.09], [-4.964, 4.163, 16.078], [0.53, 2.658, 16.13], [1.14, 6.193, 16.178], [-3.92, 11.299, 17.828], [-4.539, 7.767, 17.854], [-2.48, 1.805, 17.894], [-1.958, 5.34, 17.938], [2.047, 5.803, 18.489], [-4.021, 3.834, 18.48], [0.055, 1.787, 18.474], [-1.988, 7.859, 18.484], [0.002, 4.339, 19.084], [-2.052, 10.374, 19.112], [-5.465, 5.882, 19.129], [0.564, 7.884, 19.062], [-0.425, 0.869, 20.778], [-2.471, 6.921, 20.777], [-3.037, 3.385, 20.768], [-5.03, 9.376, 20.794], [-2.969, 10.847, 21.426], [-0.98, 4.848, 21.375], [1.052, 8.862, 21.36], [-5.002, 6.846, 21.441], [0.484, 2.776, 22.03], [-1.472, 8.796, 22.008], [-4.926, 4.302, 22.045], [1.096, 6.321, 22.028], [-3.973, 11.368, 23.72], [-1.925, 5.316, 23.683], [-2.519, 1.796, 23.687], [-4.528, 7.841, 23.723], [1.987, 5.898, 24.349], [-3.969, 3.846, 24.339], [-0.016, 1.893, 24.345], [-1.989, 7.838, 24.277]]}}, {"contact_face": "(110)", "contact_strains_percent": [-0.2, -5.9], "area_angstrom2": 96.6, "formula": "Al24As46In30P48Pd25", "electron_barrier_eV": 1.38, "hole_barrier_eV": 0.85, "interface_energy_J_per_m2": 0.87, "k_mesh": [4, 2, 1], "largest_force_eV_per_angstrom": 0.075, "relaxation_settled": true, "thickest_mixed_layer_angstrom": 0.0, "contact_atoms": 71, "contact_atoms_over_3.6_angstrom_from_the_semiconductors": 48, "structure_from_the_learned_potential": {"lattice_angstrom": [[8.024, 0.0, 0.0], [0.0, 12.035, 0.0], [0.565, 4.723, 38.459]], "species": ["As", "As", "As", "As", "As", "As", "Pd", "Pd", "Pd", "Pd", "As", "As", "As", "As", "In", "In", "In", "In", "In", "In", "P", "P", "P", "P", "P", "P", "Al", "Al", "Al", "Al", "Al", "Al", "P", "P", "P", "P", "P", "P", "In", "In", "In", "In", "In", "In", "P", "P", "P", "P", "P", "P", "Al", "Al", "Al", "Al", "Al", "Al", "P", "P", "P", "P", "P", "P", "In", "In", "In", "In", "In", "In", "P", "P", "P", "P", "P", "P", "Al", "Al", "Al", "Al", "Al", "Al", "P", "P", "P", "P", "P", "P", "In", "In", "In", "In", "In", "In", "P", "P", "P", "P", "P", "P", "Al", "Al", "Al", "Al", "Al", "Al", "P", "P", "P", "P", "P", "P", "In", "In", "In", "In", "In", "In", "Pd", "As", "Pd", "Pd", "As", "As", "Pd", "As", "Pd", "As", "As", "As", "As", "Pd", "As", "Pd", "As", "Pd", "As", "Pd", "As", "As", "As", "As", "As", "As", "As", "Pd", "Pd", "Pd", "Pd", "As", "As", "As", "As", "As", "As", "As", "As", "Pd", "Pd", "Pd", "Pd", "As", "As", "As", "As", "As", "As", "As", "As", "Pd", "Pd", "Pd", "Pd", "As", "As"], "cartesian_positions_angstrom": [[3.59, 8.183, -13.55], [3.578, 2.125, -13.478], [5.527, 11.168, -13.328], [5.553, 5.08, -13.331], [0.481, 6.673, -12.698], [0.431, 0.614, -12.551], [1.454, 8.934, -12.487], [5.745, 8.897, -12.482], [5.753, 2.757, -12.449], [1.39, 2.87, -12.422], [2.289, 5.123, -12.15], [2.339, 11.208, -12.063], [6.287, 6.709, -11.64], [6.275, 0.478, -11.384], [6.011, 9.934, -10.037], [1.927, 2.198, -9.958], [2.127, 6.586, -9.895], [2.019, 9.546, -9.831], [5.951, 2.669, -9.71], [6.088, 5.47, -9.414], [7.989, 10.025, -8.372], [4.045, 10.027, -8.35], [3.904, 2.018, -8.336], [7.996, 2.005, -8.297], [0.196, 6.016, -8.227], [3.981, 6.044, -8.199], [7.991, 12.016, -7.042], [3.969, 12.03, -7.051], [8.044, 8.053, -6.999], [4.068, 8.071, -6.965], [3.957, 3.998, -6.971], [0.068, 3.992, -6.964], [5.982, 0.001, -5.726], [6.022, 4.009, -5.722], [6.06, 8.029, -5.674], [1.975, -0.009, -5.719], [2.015, 3.999, -5.63], [2.034, 8.043, -5.692], [6.018, 10.03, -4.14], [6.018, 2.006, -4.14], [6.018, 6.018, -4.14], [2.006, 10.03, -4.14], [2.006, 2.006, -4.14], [2.006, 6.018, -4.14], [0.0, 10.03, -2.588], [0.0, 2.006, -2.588], [0.0, 6.018, -2.588], [4.012, 10.03, -2.588], [4.012, 2.006, -2.588], [4.012, 6.018, -2.588], [0.0, 0.0, -1.294], [0.0, 4.012, -1.294], [0.0, 8.024, -1.294], [4.012, 12.035, -1.294], [4.012, 4.012, -1.294], [4.012, 8.024, -1.294], [6.018, 0.0, 0.0], [6.018, 4.012, 0.0], [6.018, 8.024, 0.0], [2.006, 0.0, 0.0], [2.006, 4.012, 0.0], [2.006, 8.024, 0.0], [6.018, 10.03, 1.552], [6.018, 2.006, 1.552], [6.018, 6.018, 1.552], [2.006, 10.03, 1.552], [2.006, 2.006, 1.552], [2.006, 6.018, 1.552], [0.0, 10.03, 3.104], [0.0, 2.006, 3.104], [0.0, 6.018, 3.104], [4.012, 10.03, 3.104], [4.012, 2.006, 3.104], [4.012, 6.018, 3.104], [0.0, 0.0, 4.398], [0.0, 4.012, 4.398], [0.0, 8.024, 4.398], [4.012, 12.035, 4.398], [4.012, 4.012, 4.398], [4.012, 8.024, 4.398], [6.023, -0.029, 5.69], [6.023, 4.021, 5.688], [6.028, 8.016, 5.687], [1.999, 0.006, 5.69], [2.002, 4.017, 5.693], [1.999, 8.001, 5.69], [6.002, 1.996, 7.215], [1.971, 10.019, 7.226], [1.985, 2.017, 7.254], [6.049, 6.025, 7.264], [6.038, 10.003, 7.271], [2.01, 6.009, 7.281], [3.983, 9.998, 8.74], [4.012, 2.016, 8.775], [4.041, 6.034, 8.803], [7.984, 2.001, 8.793], [0.016, 9.982, 8.853], [0.011, 6.002, 8.865], [3.997, 11.999, 10.004], [4.062, 4.026, 10.081], [3.98, 8.045, 10.11], [7.982, 0.001, 10.093], [8.002, 3.97, 10.149], [0.043, 7.987, 10.228], [2.01, 0.02, 11.315], [2.048, 3.923, 11.32], [5.948, 12.003, 11.316], [5.991, 8.081, 11.402], [6.002, 4.017, 11.506], [2.059, 7.971, 11.52], [2.58, 1.94, 12.891], [5.49, 6.12, 12.948], [5.557, 1.908, 12.945], [5.897, 10.08, 13.031], [2.063, 10.205, 13.034], [1.768, 5.563, 13.221], [3.187, 7.718, 13.702], [7.133, 0.87, 14.835], [7.978, 10.562, 14.904], [3.944, 5.02, 14.975], [7.15, 6.788, 14.993], [0.999, 2.343, 14.95], [3.996, 10.264, 14.999], [0.98, 8.36, 15.054], [0.076, 4.6, 15.074], [3.986, 0.635, 15.569], [3.964, 7.29, 15.91], [5.913, 3.844, 16.029], [6.055, 9.805, 16.205], [5.961, 1.521, 17.013], [1.038, 11.311, 17.088], [2.092, 1.538, 17.056], [3.08, 3.873, 17.09], [6.047, 7.548, 17.198], [1.121, 5.275, 17.201], [1.955, 7.623, 17.296], [2.963, 9.904, 17.256], [6.014, 5.223, 18.072], [5.999, 11.329, 18.108], [-0.036, 8.292, 18.494], [0.007, 2.265, 18.301], [3.054, 6.846, 19.402], [3.052, 0.844, 19.301], [-0.004, 10.6, 19.382], [0.008, 4.535, 19.365], [4.024, 10.573, 19.402], [4.027, 4.541, 19.364], [4.986, 8.257, 19.397], [5.0, 2.235, 19.3], [0.001, 6.813, 20.41], [0.025, 0.853, 20.301], [2.026, 9.842, 20.638], [2.036, 3.82, 20.612], [5.017, 5.244, 21.621], [5.019, 11.279, 21.627], [5.993, 7.559, 21.601], [6.015, 1.557, 21.539], [2.045, 7.554, 21.633], [2.05, 1.545, 21.581], [6.954, 9.864, 21.566], [6.973, 3.845, 21.576], [2.081, 5.266, 22.577], [2.091, 11.303, 22.571], [4.032, 8.277, 22.976], [4.047, 2.276, 22.902], [7.078, 6.832, 23.719], [7.06, 0.823, 23.677], [4.052, 10.593, 23.944], [4.042, 4.572, 23.934], [0.023, 10.551, 23.668], [0.028, 4.54, 23.712], [0.979, 8.264, 23.844], [0.98, 2.251, 23.817]]}, "structure_relaxed_in_r2scan": {"lattice_angstrom": [[8.024, 0.0, 0.0], [0.0, 12.035, 0.0], [0.571, 4.739, 38.448]], "species": ["As", "As", "As", "As", "As", "As", "Pd", "Pd", "Pd", "Pd", "As", "As", "As", "As", "In", "In", "In", "In", "In", "In", "P", "P", "P", "P", "P", "P", "Al", "Al", "Al", "Al", "Al", "Al", "P", "P", "P", "P", "P", "P", "In", "In", "In", "In", "In", "In", "P", "P", "P", "P", "P", "P", "Al", "Al", "Al", "Al", "Al", "Al", "P", "P", "P", "P", "P", "P", "In", "In", "In", "In", "In", "In", "P", "P", "P", "P", "P", "P", "Al", "Al", "Al", "Al", "Al", "Al", "P", "P", "P", "P", "P", "P", "In", "In", "In", "In", "In", "In", "P", "P", "P", "P", "P", "P", "Al", "Al", "Al", "Al", "Al", "Al", "P", "P", "P", "P", "P", "P", "In", "In", "In", "In", "In", "In", "Pd", "As", "Pd", "Pd", "As", "As", "Pd", "As", "Pd", "As", "As", "As", "As", "Pd", "As", "Pd", "As", "Pd", "As", "Pd", "As", "As", "As", "As", "As", "As", "As", "Pd", "Pd", "Pd", "Pd", "As", "As", "As", "As", "As", "As", "As", "As", "Pd", "Pd", "Pd", "Pd", "As", "As", "As", "As", "As", "As", "As", "As", "Pd", "Pd", "Pd", "Pd", "As", "As"], "cartesian_positions_angstrom": [[3.588, 8.13, -13.526], [3.579, 2.078, -13.461], [5.52, 11.16, -13.338], [5.536, 5.066, -13.342], [0.439, 6.592, -12.694], [0.42, 0.56, -12.552], [1.403, 8.829, -12.485], [5.748, 8.878, -12.523], [5.773, 2.738, -12.467], [1.369, 2.816, -12.429], [2.251, 5.083, -12.139], [2.293, 11.091, -12.124], [6.255, 6.696, -11.656], [6.271, 0.455, -11.395], [6.024, 9.929, -10.066], [1.934, 2.277, -9.925], [2.14, 6.607, -9.919], [2.021, 9.613, -9.817], [5.971, 2.672, -9.715], [6.084, 5.474, -9.41], [7.983, 10.026, -8.371], [4.066, 10.035, -8.363], [3.924, 2.033, -8.336], [8.004, 2.008, -8.296], [0.209, 6.026, -8.251], [3.974, 6.064, -8.206], [7.999, 12.017, -7.029], [3.977, 12.036, -7.045], [8.044, 8.052, -7.002], [4.069, 8.085, -6.966], [3.955, 4.01, -6.972], [0.071, 4.0, -6.97], [5.987, 0.003, -5.722], [6.023, 4.019, -5.726], [6.061, 8.03, -5.678], [1.983, -0.006, -5.716], [2.013, 4.003, -5.634], [2.034, 8.043, -5.695], [6.018, 10.03, -4.14], [6.018, 2.006, -4.14], [6.018, 6.018, -4.14], [2.006, 10.03, -4.14], [2.006, 2.006, -4.14], [2.006, 6.018, -4.14], [0.0, 10.03, -2.588], [0.0, 2.006, -2.588], [0.0, 6.018, -2.588], [4.012, 10.03, -2.588], [4.012, 2.006, -2.588], [4.012, 6.018, -2.588], [0.0, 0.0, -1.294], [0.0, 4.012, -1.294], [0.0, 8.024, -1.294], [4.012, 12.035, -1.294], [4.012, 4.012, -1.294], [4.012, 8.024, -1.294], [6.018, 0.0, 0.0], [6.018, 4.012, 0.0], [6.018, 8.024, 0.0], [2.006, 0.0, 0.0], [2.006, 4.012, 0.0], [2.006, 8.024, 0.0], [6.018, 10.03, 1.552], [6.018, 2.006, 1.552], [6.018, 6.018, 1.552], [2.006, 10.03, 1.552], [2.006, 2.006, 1.552], [2.006, 6.018, 1.552], [0.0, 10.03, 3.104], [0.0, 2.006, 3.104], [0.0, 6.018, 3.104], [4.012, 10.03, 3.104], [4.012, 2.006, 3.104], [4.012, 6.018, 3.104], [0.0, 0.0, 4.398], [0.0, 4.012, 4.398], [0.0, 8.024, 4.398], [4.012, 12.035, 4.398], [4.012, 4.012, 4.398], [4.012, 8.024, 4.398], [6.021, -0.02, 5.703], [6.022, 4.02, 5.698], [6.027, 8.021, 5.698], [1.998, 0.011, 5.702], [2.002, 4.018, 5.701], [1.998, 8.006, 5.699], [5.998, 2.001, 7.225], [1.97, 10.023, 7.225], [1.982, 2.021, 7.259], [6.054, 6.024, 7.257], [6.039, 10.009, 7.269], [2.01, 6.01, 7.273], [3.983, 10.004, 8.741], [4.003, 2.021, 8.787], [4.043, 6.034, 8.791], [7.981, 2.006, 8.81], [0.015, 10.005, 8.854], [0.015, 6.009, 8.858], [3.98, 12.0, 10.013], [4.056, 4.041, 10.081], [4.0, 8.041, 10.088], [7.973, 0.008, 10.119], [7.988, 3.985, 10.147], [0.044, 8.003, 10.198], [2.004, 0.033, 11.351], [2.035, 3.929, 11.335], [5.926, 12.018, 11.342], [6.006, 8.083, 11.388], [5.988, 4.045, 11.522], [2.071, 7.963, 11.505], [2.583, 1.963, 12.912], [5.474, 6.145, 12.951], [5.547, 1.942, 12.946], [5.873, 10.073, 13.013], [2.089, 10.175, 13.004], [1.781, 5.656, 13.154], [3.271, 7.747, 13.757], [7.096, 0.876, 14.843], [7.941, 10.548, 14.916], [3.851, 4.885, 15.0], [7.159, 6.773, 14.992], [0.99, 2.318, 14.962], [3.973, 10.298, 15.015], [0.975, 8.351, 15.056], [0.123, 4.597, 15.089], [3.969, 0.663, 15.584], [3.99, 7.12, 15.915], [5.93, 3.826, 16.002], [6.023, 9.797, 16.234], [5.962, 1.544, 17.035], [1.038, 11.32, 17.098], [2.072, 1.543, 17.076], [3.053, 3.857, 17.164], [6.062, 7.54, 17.195], [1.121, 5.297, 17.206], [1.983, 7.628, 17.277], [2.957, 9.913, 17.261], [6.015, 5.211, 18.06], [6.011, 11.334, 18.116], [-0.013, 8.3, 18.499], [0.004, 2.277, 18.308], [3.065, 6.843, 19.396], [3.056, 0.83, 19.305], [0.005, 10.614, 19.366], [-0.001, 4.54, 19.361], [4.037, 10.574, 19.402], [4.036, 4.539, 19.372], [4.99, 8.258, 19.404], [4.986, 2.232, 19.337], [-0.004, 6.816, 20.398], [0.026, 0.862, 20.292], [2.034, 9.85, 20.634], [2.037, 3.823, 20.604], [5.025, 5.236, 21.616], [5.034, 11.27, 21.616], [5.987, 7.551, 21.597], [6.016, 1.551, 21.549], [2.047, 7.558, 21.625], [2.058, 1.547, 21.578], [6.958, 9.855, 21.556], [6.976, 3.843, 21.582], [2.07, 5.276, 22.556], [2.075, 11.314, 22.556], [4.037, 8.262, 22.988], [4.051, 2.25, 22.914], [7.076, 6.822, 23.703], [7.092, 0.818, 23.661], [4.041, 10.594, 23.91], [4.032, 4.572, 23.89], [0.014, 10.55, 23.656], [0.033, 4.55, 23.714], [0.964, 8.263, 23.829], [0.984, 2.257, 23.832]]}}, {"contact_face": "(110)", "contact_strains_percent": [-0.2, -5.9], "area_angstrom2": 96.6, "formula": "Al24As49In30P48Pd24", "electron_barrier_eV": 1.36, "hole_barrier_eV": 0.87, "interface_energy_J_per_m2": 1.02, "rough_electron_barriers_at_the_semiconductors_upper_and_lower_faces_from_the_field_in_its_middle_eV": [1.27, 1.45], "k_mesh": [6, 2, 1], "largest_force_eV_per_angstrom": 0.04, "relaxation_settled": true, "thickest_mixed_layer_angstrom": 0.0, "contact_atoms": 73, "contact_atoms_over_3.6_angstrom_from_the_semiconductors": 52, "structure_from_the_learned_potential": {"lattice_angstrom": [[4.012, 4.012, 0.0], [-12.035, 12.035, 0.0], [0.933, -2.626, 38.895]], "species": ["As", "As", "As", "As", "As", "Pd", "Pd", "As", "As", "As", "Pd", "Pd", "As", "As", "In", "In", "In", "In", "In", "In", "P", "P", "P", "P", "P", "P", "Al", "Al", "Al", "Al", "Al", "Al", "P", "P", "P", "P", "P", "P", "In", "In", "In", "In", "In", "In", "P", "P", "P", "P", "P", "P", "Al", "Al", "Al", "Al", "Al", "Al", "P", "P", "P", "P", "P", "P", "In", "In", "In", "In", "In", "In", "P", "P", "P", "P", "P", "P", "Al", "Al", "Al", "Al", "Al", "Al", "P", "P", "P", "P", "P", "P", "In", "In", "In", "In", "In", "In", "P", "P", "P", "P", "P", "P", "Al", "Al", "Al", "Al", "Al", "Al", "P", "P", "P", "P", "P", "P", "In", "In", "In", "In", "In", "In", "As", "As", "As", "As", "As", "Pd", "As", "Pd", "As", "Pd", "Pd", "As", "As", "As", "As", "As", "As", "Pd", "Pd", "Pd", "Pd", "As", "As", "As", "As", "As", "As", "As", "As", "Pd", "Pd", "Pd", "Pd", "As", "As", "As", "As", "As", "As", "As", "As", "Pd", "Pd", "Pd", "Pd", "As", "As", "As", "As", "As", "As", "As", "As", "Pd", "Pd", "Pd", "Pd", "As", "As"], "cartesian_positions_angstrom": [[-1.04, 4.368, -13.201], [-7.034, 10.199, -13.329], [-0.534, 7.99, -13.165], [-6.384, 13.739, -13.067], [-3.826, 8.915, -12.363], [0.088, 2.375, -12.281], [-2.936, 5.631, -12.282], [-4.404, 11.416, -12.231], [1.83, 5.491, -12.142], [2.402, 3.146, -12.115], [-8.806, 11.382, -12.067], [-6.121, 8.196, -12.03], [-1.941, 7.78, -11.145], [-6.608, 12.244, -11.03], [-9.918, 13.484, -10.031], [-5.919, 6.378, -9.962], [-2.082, 2.555, -9.735], [-6.055, 9.694, -9.796], [-9.976, 10.48, -9.717], [-2.056, 5.426, -9.664], [0.07, 1.986, -8.436], [-3.955, 10.047, -8.372], [-8.063, 14.07, -8.308], [-4.065, 6.047, -8.226], [-0.035, 6.016, -8.23], [-7.993, 10.022, -8.194], [-0.039, 0.035, -7.04], [0.069, 3.963, -7.03], [-3.99, 8.066, -7.004], [-7.979, 12.076, -6.978], [-4.021, 12.005, -6.982], [-0.059, 8.038, -6.956], [-6.0, 12.034, -5.667], [-10.037, 12.039, -5.725], [-2.035, 8.027, -5.655], [-6.008, 8.028, -5.702], [2.021, 4.014, -5.678], [-1.988, 4.0, -5.732], [-6.018, 10.03, -4.14], [-6.018, 14.041, -4.14], [-2.006, 6.018, -4.14], [-2.006, 10.03, -4.14], [-10.03, 14.041, -4.14], [2.006, 6.018, -4.14], [-4.012, 10.03, -2.588], [-8.024, 10.03, -2.588], [0.0, 6.018, -2.588], [-4.012, 6.018, -2.588], [-8.024, 14.041, -2.588], [0.0, 2.006, -2.588], [-4.012, 12.035, -1.294], [-8.024, 12.035, -1.294], [0.0, 8.024, -1.294], [-4.012, 8.024, -1.294], [0.0, 0.0, -1.294], [0.0, 4.012, -1.294], [-6.018, 12.035, 0.0], [-10.03, 12.035, 0.0], [-2.006, 8.024, 0.0], [-6.018, 8.024, 0.0], [2.006, 4.012, 0.0], [-2.006, 4.012, 0.0], [-6.018, 10.03, 1.552], [-6.018, 14.041, 1.552], [-2.006, 6.018, 1.552], [-2.006, 10.03, 1.552], [-10.03, 14.041, 1.552], [2.006, 6.018, 1.552], [-4.012, 10.03, 3.104], [-8.024, 10.03, 3.104], [0.0, 6.018, 3.104], [-4.012, 6.018, 3.104], [-8.024, 14.041, 3.104], [0.0, 2.006, 3.104], [-4.012, 12.035, 4.398], [-8.024, 12.035, 4.398], [0.0, 8.024, 4.398], [-4.012, 8.024, 4.398], [0.0, 0.0, 4.398], [0.0, 4.012, 4.398], [-6.026, 12.03, 5.693], [-10.035, 12.029, 5.694], [-1.998, 8.026, 5.686], [-6.012, 8.039, 5.68], [2.003, 3.986, 5.702], [-2.003, 3.997, 5.694], [-5.973, 6.037, 7.223], [-1.962, 6.016, 7.234], [-6.078, 14.036, 7.248], [-6.03, 10.03, 7.257], [1.989, 5.997, 7.254], [1.98, 1.981, 7.279], [-3.974, 10.071, 8.755], [-8.072, 10.001, 8.779], [-3.965, 6.039, 8.778], [-0.035, 1.954, 8.821], [0.002, 6.002, 8.836], [-8.054, 14.003, 8.857], [-3.94, 8.074, 10.028], [-8.034, 8.024, 10.105], [-3.953, 4.044, 10.091], [-8.062, 11.959, 10.118], [-0.03, 3.954, 10.126], [3.914, 3.982, 10.168], [-5.942, 8.141, 11.257], [-1.948, 8.043, 11.382], [-6.051, 11.881, 11.417], [-10.084, 11.978, 11.417], [1.904, 3.994, 11.48], [-2.003, 3.981, 11.46], [-5.681, 6.136, 12.744], [-6.27, 13.926, 12.885], [-1.49, 6.023, 12.907], [1.907, 1.928, 13.02], [-5.956, 9.917, 13.111], [1.469, 6.054, 13.15], [-8.195, 9.467, 14.452], [-0.407, 0.759, 14.508], [-3.801, 6.852, 14.518], [-3.481, 11.028, 14.609], [-8.152, 14.256, 14.835], [-4.751, 9.186, 15.628], [-2.349, 3.857, 15.583], [-1.595, 6.229, 15.598], [-4.64, 4.686, 15.652], [1.708, 3.345, 15.747], [-8.248, 11.066, 16.307], [-6.322, 7.635, 16.72], [0.115, 1.698, 16.692], [-5.856, 11.143, 16.801], [0.435, 5.203, 16.698], [-8.731, 12.6, 18.069], [-2.757, 6.562, 17.841], [-8.203, 8.738, 17.972], [-1.969, 2.734, 17.808], [-10.999, 11.799, 18.017], [-5.11, 5.712, 17.873], [2.767, 2.925, 17.966], [-3.453, 8.876, 17.837], [-6.545, 10.277, 18.971], [-0.396, 4.323, 18.853], [-6.051, 13.833, 19.119], [0.062, 7.784, 18.962], [0.658, 0.941, 20.184], [-5.454, 6.9, 20.044], [-7.581, 12.243, 20.239], [-1.522, 6.212, 20.027], [-4.589, 9.201, 20.076], [1.51, 3.252, 20.126], [-3.775, 11.53, 20.116], [2.35, 5.571, 20.062], [-9.164, 10.659, 21.224], [-3.112, 4.643, 21.071], [-8.623, 14.206, 21.369], [-2.619, 8.139, 21.161], [-5.76, 9.554, 22.287], [0.308, 3.561, 22.341], [-5.077, 5.697, 22.235], [-11.053, 11.768, 22.413], [-8.07, 8.71, 22.33], [-2.032, 2.722, 22.262], [-6.366, 11.873, 22.403], [-0.33, 5.879, 22.242], [-3.499, 7.268, 23.228], [-9.479, 13.351, 23.477], [-2.974, 10.772, 23.436], [3.066, 4.867, 23.555], [-8.316, 9.871, 24.56], [-2.449, 3.95, 24.385], [-4.519, 9.168, 24.419], [1.463, 3.299, 24.612], [-1.582, 6.24, 24.364], [-7.494, 12.186, 24.616], [-0.782, 8.534, 24.505], [-6.631, 14.505, 24.59]]}, "structure_relaxed_in_r2scan": {"lattice_angstrom": [[4.012, 4.012, 0.0], [-12.035, 12.035, 0.0], [0.922, -2.695, 38.802]], "species": ["As", "As", "As", "As", "As", "Pd", "Pd", "As", "As", "As", "Pd", "Pd", "As", "As", "In", "In", "In", "In", "In", "In", "P", "P", "P", "P", "P", "P", "Al", "Al", "Al", "Al", "Al", "Al", "P", "P", "P", "P", "P", "P", "In", "In", "In", "In", "In", "In", "P", "P", "P", "P", "P", "P", "Al", "Al", "Al", "Al", "Al", "Al", "P", "P", "P", "P", "P", "P", "In", "In", "In", "In", "In", "In", "P", "P", "P", "P", "P", "P", "Al", "Al", "Al", "Al", "Al", "Al", "P", "P", "P", "P", "P", "P", "In", "In", "In", "In", "In", "In", "P", "P", "P", "P", "P", "P", "Al", "Al", "Al", "Al", "Al", "Al", "P", "P", "P", "P", "P", "P", "In", "In", "In", "In", "In", "In", "As", "As", "As", "As", "As", "Pd", "As", "Pd", "As", "Pd", "Pd", "As", "As", "As", "As", "As", "As", "Pd", "Pd", "Pd", "Pd", "As", "As", "As", "As", "As", "As", "As", "As", "Pd", "Pd", "Pd", "Pd", "As", "As", "As", "As", "As", "As", "As", "As", "Pd", "Pd", "Pd", "Pd", "As", "As", "As", "As", "As", "As", "As", "As", "Pd", "Pd", "Pd", "Pd", "As", "As"], "cartesian_positions_angstrom": [[-1.07, 4.389, -13.186], [-7.082, 10.193, -13.321], [-0.591, 7.97, -13.187], [-6.484, 13.73, -13.061], [-3.872, 8.929, -12.399], [0.018, 2.36, -12.367], [-3.015, 5.601, -12.274], [-4.393, 11.417, -12.23], [1.786, 5.481, -12.174], [2.318, 3.124, -12.144], [-8.864, 11.402, -12.091], [-6.132, 8.178, -12.038], [-1.997, 7.842, -11.16], [-6.471, 12.132, -10.984], [-9.911, 13.456, -10.053], [-5.921, 6.393, -9.935], [-2.089, 2.55, -9.756], [-6.074, 9.645, -9.764], [-9.953, 10.432, -9.729], [-2.059, 5.444, -9.655], [0.074, 1.99, -8.454], [-3.964, 10.026, -8.359], [-8.056, 14.057, -8.324], [-4.062, 6.047, -8.209], [-0.026, 6.017, -8.234], [-8.009, 10.008, -8.166], [-0.047, 0.028, -7.054], [0.068, 3.961, -7.03], [-3.986, 8.061, -6.983], [-7.984, 12.075, -6.971], [-4.04, 11.985, -6.967], [-0.057, 8.03, -6.95], [-6.014, 12.032, -5.66], [-10.051, 12.042, -5.73], [-2.026, 8.026, -5.65], [-6.016, 8.025, -5.698], [2.02, 4.014, -5.685], [-1.984, 4.0, -5.73], [-6.018, 10.03, -4.14], [-6.018, 14.041, -4.14], [-2.006, 6.018, -4.14], [-2.006, 10.03, -4.14], [-10.03, 14.041, -4.14], [2.006, 6.018, -4.14], [-4.012, 10.03, -2.588], [-8.024, 10.03, -2.588], [0.0, 6.018, -2.588], [-4.012, 6.018, -2.588], [-8.024, 14.041, -2.588], [0.0, 2.006, -2.588], [-4.012, 12.035, -1.294], [-8.024, 12.035, -1.294], [0.0, 8.024, -1.294], [-4.012, 8.024, -1.294], [0.0, 0.0, -1.294], [0.0, 4.012, -1.294], [-6.018, 12.035, 0.0], [-10.03, 12.035, 0.0], [-2.006, 8.024, 0.0], [-6.018, 8.024, 0.0], [2.006, 4.012, 0.0], [-2.006, 4.012, 0.0], [-6.018, 10.03, 1.552], [-6.018, 14.041, 1.552], [-2.006, 6.018, 1.552], [-2.006, 10.03, 1.552], [-10.03, 14.041, 1.552], [2.006, 6.018, 1.552], [-4.012, 10.03, 3.104], [-8.024, 10.03, 3.104], [0.0, 6.018, 3.104], [-4.012, 6.018, 3.104], [-8.024, 14.041, 3.104], [0.0, 2.006, 3.104], [-4.012, 12.035, 4.398], [-8.024, 12.035, 4.398], [0.0, 8.024, 4.398], [-4.012, 8.024, 4.398], [0.0, 0.0, 4.398], [0.0, 4.012, 4.398], [-6.027, 12.041, 5.697], [-10.034, 12.045, 5.701], [-1.999, 8.033, 5.689], [-6.013, 8.048, 5.684], [2.005, 3.995, 5.706], [-2.002, 4.003, 5.696], [-5.975, 6.044, 7.218], [-1.958, 6.022, 7.228], [-6.068, 14.049, 7.245], [-6.033, 10.04, 7.255], [2.002, 6.004, 7.252], [1.999, 1.996, 7.285], [-3.977, 10.085, 8.747], [-8.073, 10.024, 8.783], [-3.963, 6.05, 8.766], [-0.022, 1.974, 8.824], [0.01, 6.017, 8.823], [-8.034, 14.035, 8.864], [-3.94, 8.087, 10.01], [-8.053, 8.039, 10.094], [-3.956, 4.059, 10.078], [-8.046, 11.988, 10.114], [-0.028, 3.978, 10.113], [3.962, 4.012, 10.182], [-5.953, 8.169, 11.225], [-1.956, 8.062, 11.363], [-6.054, 11.887, 11.44], [-10.031, 12.026, 11.451], [1.915, 4.032, 11.459], [-2.001, 4.01, 11.448], [-5.68, 6.167, 12.677], [-6.242, 13.947, 12.87], [-1.516, 6.053, 12.903], [1.913, 2.007, 13.028], [-5.959, 9.896, 13.123], [1.411, 6.087, 13.083], [-8.19, 9.366, 14.451], [-0.372, 0.943, 14.431], [-3.827, 6.789, 14.505], [-3.465, 10.943, 14.583], [-8.066, 14.565, 14.783], [-4.746, 9.121, 15.611], [-2.339, 3.866, 15.609], [-1.584, 6.221, 15.628], [-4.642, 4.654, 15.664], [1.587, 3.098, 15.751], [-8.292, 10.922, 16.335], [-6.326, 7.559, 16.691], [-0.005, 1.563, 16.747], [-5.88, 11.057, 16.763], [0.429, 5.107, 16.634], [-8.81, 12.469, 18.076], [-2.789, 6.532, 17.826], [-8.23, 8.622, 17.954], [-2.0, 2.671, 17.79], [-11.071, 11.674, 18.024], [-5.121, 5.657, 17.858], [2.703, 2.792, 17.913], [-3.457, 8.822, 17.829], [-6.579, 10.173, 18.94], [-0.418, 4.27, 18.794], [-6.107, 13.7, 19.082], [0.037, 7.72, 18.931], [0.62, 0.852, 20.155], [-5.491, 6.822, 20.016], [-7.632, 12.131, 20.2], [-1.544, 6.145, 19.976], [-4.625, 9.118, 20.041], [1.479, 3.163, 20.068], [-3.811, 11.44, 20.076], [2.321, 5.49, 20.029], [-9.213, 10.55, 21.171], [-3.132, 4.579, 21.025], [-8.675, 14.111, 21.31], [-2.652, 8.063, 21.087], [-5.807, 9.457, 22.24], [0.28, 3.517, 22.264], [-5.112, 5.613, 22.179], [-11.097, 11.678, 22.346], [-8.117, 8.608, 22.267], [-2.049, 2.65, 22.203], [-6.41, 11.761, 22.353], [-0.363, 5.82, 22.167], [-3.534, 7.191, 23.142], [-9.543, 13.279, 23.402], [-3.026, 10.664, 23.373], [3.04, 4.8, 23.484], [-8.366, 9.772, 24.465], [-2.491, 3.865, 24.303], [-4.572, 9.075, 24.367], [1.42, 3.235, 24.5], [-1.617, 6.16, 24.272], [-7.569, 12.113, 24.51], [-0.805, 8.437, 24.407], [-6.672, 14.398, 24.474]]}}], "notes_on_the_results": {"notes": ["the search could add or remove atoms at the chemical potentials given, as if from a reservoir, and the interface energy includes what that gained; had the two crystals been their only source, with pure elements left over or the alloy's proportions shifted, the same cells would give 1.10 J/m², or less if those elements reacted in turn", "along (001) this ordered alloy is a stack of pure planes, and the search tried only three of each face's four endings, so which parent compound's layer meets the contact, and a surplus of up to a plane, may come from that limit or from only a slight preference"]}, "run_times": ["structure search with the learned potential PET-MAD, 4 runs (113 to 175 atoms): 357 to 1,007 s each on 16 vCPUs (AMD EPYC, Intel Xeon).", "r²SCAN relaxation in our DFT code, 3 runs (145 to 175 atoms): 172 to 772 s each on 16 vCPUs (AMD EPYC, Intel Xeon).", "r²SCAN single point in our DFT code (145 atoms): 1,596 s on 16 vCPUs (Intel Xeon).", "r²SCAN single point in our DFT code (173 atoms): 327 s on 16 vCPUs (Intel Xeon).", "r²SCAN single point in our DFT code (175 atoms): 142 s on 60 vCPUs (AMD EPYC)."]}